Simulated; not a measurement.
{"formula": "CuBr", "space_group": "F-43m", "property": "the elastic constants, and the bulk, shear and Young's moduli", "method": {"name": "small strains, starting from the crystal as relaxed in PBE", "program": "our DFT code", "run_in": "PBE", "as_run": ["Our DFT code strained the relaxed crystal, in PBE."], "in_general": "The cell is strained slightly along each independent direction, its atoms are relaxed, and the elastic constants are read from the stresses, in the ground state's own method and magnetic order. The moduli are Hill's means for a dense polycrystal at 0 K. They say how a perfect crystal gives at first, and nothing of when it yields or breaks. Our DFT code, VASP or ABINIT gives the forces and stresses, and our own scripts fit the constants to them. Outside our DFT code they also relax the atoms, and they correct VASP's stress for its cutoff."}, "notes": ["Our DFT code strained the relaxed crystal, in PBE."], "structure": {"cell": {"a": 5.722}, "sites": [["Cu", "4a", 0, 0, 0], ["Br", "4c", 0.25, 0.25, 0.25]], "relaxed_in": "PBE", "starting_structure": "a measured one from the Crystallography Open Database"}, "values": {"bulk_modulus_in_GPa": 43, "shear_modulus_in_GPa": 12, "Young's_modulus_in_GPa": 34}, "notes_on_the_results": {"notes": ["Elastic constants in GPa (atoms relaxed under strains of about 1%): C₁₁ = 52.0, C₁₂ = 38.5, C₄₄ = 18.2.", "A polycrystal, by Hill's mean: bulk modulus 43.0 GPa, shear modulus 12.2 GPa, Young's modulus 33.5 GPa, Poisson's ratio 0.37."]}, "run_times": {"this_calculation": ["Our DFT code, PBE relaxation in a fixed cell for the elastic constants, 2 runs (2 atoms, 20×20×20 k-mesh, 3 steps): 15 s each on 16 vCPUs (Intel Xeon)."]}}